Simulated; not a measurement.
{"material": "amorphous Hf₀.₈P₀.₂O₂.₁ on monolayer WSe₂", "family": "amorphous insulators on monolayer channels", "design": {"channel": "WSe2", "host": "Hf", "guest": "P", "share": 0.2, "nitrogen": 0}, "what": "one periodic stack of amorphous Hf₀.₈P₀.₂O₂.₁ and monolayer WSe₂, with two interfaces", "formula": "Hf32W12H8O88P8Se24", "method": "A stack is periodic, with one perfect trigonal prismatic sheet of 12 formula units between the two faces of a film of the insulator. The film was melted and quenched alone by the learned potential PET-MAD, with every mass set to 25 u, and four hydrogens on each face, which extra anions balance (two H₂O in an oxide). Restraints kept it within 21 Å, the anions apart, and each hydrogen on an anion near its face. That potential, with D3's dispersion, laid the sheet on the film and set the stack's height. Then r²SCAN+rVV10 relaxed its atoms for up to about eight steps at Γ, and r²SCAN at one other k-point lined up the sheet and the film's middle by the potentials at their atoms. The insulator's edges are medians over 6 cells of the glass alone, which PET-MAD quenched and r²SCAN relaxed. They are from PBE0 with 1/ε∞ of exact exchange, in one snapshot of PET-MAD's zero-point and 300 K vibrations. The sheet is cut from the 2H crystal, as r²SCAN+rVV10 relaxes that. Its edges are the free sheet's in HSE06, each moved as spin–orbit coupling moves r²SCAN's. The code is our DFT code, but for the crystal, the spin–orbit shifts and the glass's ε∞, which are VASP's.", "check_against_measurements": {"summary": "This method failed its check, against 20 barriers for holes by photoemission on MoS₂ and WS₂ of one or more layers. A change of insulator was 1.31 eV off (root mean square), where 0.5 was allowed and predicting no change gives 1.28. The values were 1.0 eV off, and the worst, one each of TiO₂ and ZnO, 2.5 eV. Three changes of channel on silica were 0.95 eV off, against 0.57. Six conduction edges by internal photoemission were from 0.4 eV too low to 1.4 eV too high. These figures are from before hydrogen was tethered to the anions in the melt. The channel's gap, which the barrier for electrons subtracts, is unchecked, as are the density, the permittivity and the bonds.", "properties": {}}, "caveats": ["The barriers rest on the dipoles of the film's faces, which the potential and the assumed amount of hydrogen set, and the standard errors leave that out. The potential feels no long-range field, and nothing keeps a film unpolarised. So a stack's barriers are for the film's middle, between faces whose own can differ by 2 eV. An insulator that is grown on a sheet may meet it quite differently, and its screening of the sheet's gap isn't included.", "A stack has a gap if r²SCAN gives it over 0.3 eV at its one k-point. The others are averaged in, and the mean is unsound if they are the majority.", "By our own rule, a cell is partly crystallised if its cations' strongest Bragg peak is over half a perfect crystal's. Glassy ones have 0.15 to 0.4 of it, and some lie between.", "The hybrid's gaps of these glasses can miss those of real films by about 2 eV either way. Silica's is 9.9 eV against a measured 8.9 (Afanas'ev and Stesmans, 2000).", "The quick quench leaves defects in some films, such as molecules of water, or silicon with under four anions."], "this_stack": {"electron_barrier_ev": 1.459, "hole_barrier_ev": 3.734, "r2scan_gap_at_one_k_point_ev": 2.302}, "mean_of_all_stacks": {"electron_barrier_ev": 1.611, "hole_barrier_ev": 3.583, "percent_with_a_gap": 100.0}, "partly_crystallised": false, "strongest_bragg_peak_of_the_cations": 0.31, "closest_pair_across_without_hydrogen": {"atoms": "Se–O", "angstrom": 3.16}, "hydrogens_on_no_anion": 0, "oxygens_with_two_or_more_hydrogens": 0, "quench_ps": 14.7, "structure_from_learned_potential": {"lattice_angstrom": [[11.424, 0.0, 0.0], [-5.712, 9.894, 0.0], [0.0, 0.0, 26.565]], "sites_fractional": [["W", 0.1802, 0.6685, 0.0581], ["Se", 0.8469, 0.335, 0.9953], ["Se", 0.8471, 0.3359, 0.121], ["W", 0.3466, 0.0006, 0.0582], ["Se", 0.014, 0.6685, 0.9951], ["Se", 0.0136, 0.6689, 0.1206], ["W", 0.1804, 0.1685, 0.0577], ["Se", 0.8468, 0.8359, 0.9954], ["Se", 0.8473, 0.835, 0.1208], ["W", 0.347, 0.5022, 0.0578], ["Se", 0.0132, 0.1683, 0.9955], ["Se", 0.0151, 0.1696, 0.1204], ["W", 0.5132, 0.8346, 0.0585], ["Se", 0.1799, 0.5019, 0.9953], ["Se", 0.1804, 0.5019, 0.1207], ["W", 0.5139, 0.3354, 0.0575], ["Se", 0.1806, 0.0014, 0.9952], ["Se", 0.1803, 0.0013, 0.1199], ["W", 0.6801, 0.6692, 0.058], ["Se", 0.3468, 0.3351, 0.995], ["Se", 0.3477, 0.3354, 0.1199], ["W", 0.8475, 0.0021, 0.0586], ["Se", 0.5137, 0.6692, 0.9954], ["Se", 0.5129, 0.6677, 0.1208], ["W", 0.6816, 0.1689, 0.0583], ["Se", 0.3474, 0.8349, 0.9955], ["Se", 0.3465, 0.8353, 0.1211], ["W", 0.8477, 0.5021, 0.0579], ["Se", 0.5136, 0.1661, 0.9961], ["Se", 0.5143, 0.1694, 0.1198], ["W", 0.0132, 0.8347, 0.0577], ["Se", 0.6813, 0.5031, 0.9955], ["Se", 0.6799, 0.5014, 0.1203], ["W", 0.0133, 0.3355, 0.058], ["Se", 0.6809, 0.0011, 0.9963], ["Se", 0.6802, 0.0022, 0.1212], ["O", 0.4985, 0.0355, 0.5617], ["O", 0.9951, 0.8417, 0.6819], ["O", 0.7206, 0.9539, 0.7871], ["Hf", 0.1642, 0.6021, 0.4926], ["P", 0.6283, 0.3383, 0.8436], ["Hf", 0.9802, 0.0923, 0.5621], ["O", 0.6829, 0.7174, 0.7787], ["Hf", 0.3139, 0.9585, 0.516], ["O", 0.5513, 0.0366, 0.3157], ["Hf", 0.0414, 0.4067, 0.7142], ["O", 0.5401, 0.5074, 0.424], ["Hf", 0.7286, 0.6185, 0.4533], ["O", 0.1012, 0.1056, 0.5035], ["O", 0.3614, 0.7147, 0.7024], ["Hf", 0.8108, 0.3294, 0.4519], ["O", 0.91, 0.4471, 0.6597], ["Hf", 0.936, 0.5311, 0.8044], ["O", 0.0399, 0.6954, 0.8418], ["O", 0.3287, 0.283, 0.4509], ["O", 0.9901, 0.5301, 0.4532], ["Hf", 0.3614, 0.5413, 0.6911], ["O", 0.7808, 0.4246, 0.8548], ["O", 0.7435, 0.466, 0.5862], ["O", 0.4253, 0.5114, 0.62], ["O", 0.1917, 0.5122, 0.6445], ["O", 0.5619, 0.0798, 0.7329], ["O", 0.0261, 0.9295, 0.3026], ["O", 0.7735, 0.8769, 0.7068], ["P", 0.9201, 0.1551, 0.3856], ["O", 0.2298, 0.8198, 0.5776], ["P", 0.6926, 0.8815, 0.4892], ["O", 0.4686, 0.3029, 0.5853], ["Hf", 0.3134, 0.2369, 0.5282], ["O", 0.8441, 0.6452, 0.5174], ["O", 0.5696, 0.2996, 0.6705], ["O", 0.7269, 0.2955, 0.2707], ["O", 0.5099, 0.4956, 0.7088], ["O", 0.8395, 0.9837, 0.5008], ["O", 0.4634, 0.796, 0.3466], ["O", 0.2326, 0.1621, 0.2191], ["Hf", 0.4913, 0.6482, 0.5503], ["P", 0.8123, 0.6164, 0.572], ["O", 0.5831, 0.4216, 0.812], ["O", 0.4596, 0.3043, 0.2619], ["Hf", 0.5928, 0.0203, 0.8074], ["O", 0.2721, 0.0926, 0.2981], ["O", 0.3664, 0.9224, 0.3828], ["Hf", 0.6777, 0.5475, 0.7521], ["O", 0.0581, 0.7146, 0.3522], ["Hf", 0.422, 0.7872, 0.4232], ["Hf", 0.1506, 0.9092, 0.6259], ["O", 0.0088, 0.3957, 0.7973], ["O", 0.4138, 0.1482, 0.4869], ["Hf", 0.0329, 0.9538, 0.4482], ["Hf", 0.6104, 0.9725, 0.6016], ["P", 0.1722, 0.3744, 0.3324], ["O", 0.3091, 0.8605, 0.2955], ["O", 0.1351, 0.9891, 0.858], ["O", 0.5975, 0.8769, 0.5315], ["Hf", 0.1827, 0.9082, 0.34], ["O", 0.8063, 0.1344, 0.3513], ["O", 0.9392, 0.0913, 0.2424], ["Hf", 0.9584, 0.6409, 0.6905], ["O", 0.8937, 0.6683, 0.7637], ["O", 0.6901, 0.1797, 0.6282], ["O", 0.2296, 0.6164, 0.4153], ["Hf", 0.4606, 0.1368, 0.619], ["O", 0.8489, 0.4017, 0.3722], ["Hf", 0.5698, 0.4577, 0.6364], ["Hf", 0.837, 0.8303, 0.6443], ["O", 0.0068, 0.96, 0.6015], ["O", 0.6138, 0.013, 0.8804], ["O", 0.6725, 0.7352, 0.4967], ["O", 0.7543, 0.6067, 0.6779], ["Hf", 0.7102, 0.2528, 0.7039], ["O", 0.0382, 0.4996, 0.5558], ["O", 0.6353, 0.8957, 0.4395], ["O", 0.4508, 0.9336, 0.6491], ["Hf", 0.3451, 0.4629, 0.4458], ["O", 0.9363, 0.6986, 0.6053], ["O", 0.1779, 0.4325, 0.4937], ["P", 0.3523, 0.1563, 0.2469], ["Hf", 0.1686, 0.4183, 0.5748], ["O", 0.7015, 0.6572, 0.5895], ["O", 0.793, 0.9701, 0.6068], ["O", 0.871, 0.2352, 0.7179], ["O", 0.766, 0.4208, 0.7481], ["O", 0.5924, 0.2031, 0.8212], ["Hf", 0.6836, 0.2326, 0.3402], ["Hf", 0.3036, 0.7308, 0.625], ["O", 0.4051, 0.0806, 0.2199], ["O", 0.2798, 0.425, 0.3724], ["O", 0.3022, 0.6274, 0.5581], ["O", 0.1816, 0.2509, 0.5798], ["O", 0.3206, 0.8065, 0.4812], ["O", 0.0567, 0.2212, 0.3476], ["O", 0.6989, 0.4279, 0.4576], ["O", 0.7825, 0.2685, 0.522], ["Hf", 0.0596, 0.8566, 0.8044], ["P", 0.7772, 0.8686, 0.7654], ["Hf", 0.1017, 0.1275, 0.2751], ["O", 0.2098, 0.4004, 0.7267], ["Hf", 0.3601, 0.8998, 0.7242], ["Hf", 0.8584, 0.352, 0.5866], ["O", 0.421, 0.8725, 0.7911], ["O", 0.3067, 0.0365, 0.6684], ["O", 0.432, 0.6559, 0.4727], ["O", 0.0537, 0.5779, 0.7396], ["Hf", 0.5134, 0.291, 0.4276], ["O", 0.6364, 0.1951, 0.4213], ["O", 0.9196, 0.918, 0.7846], ["O", 0.8761, 0.7738, 0.4231], ["O", 0.4078, 0.4539, 0.5243], ["O", 0.2774, 0.0644, 0.5738], ["O", 0.5354, 0.2815, 0.3546], ["O", 0.9452, 0.2592, 0.4265], ["O", 0.9707, 0.2589, 0.5896], ["O", 0.2058, 0.8979, 0.7588], ["O", 0.1631, 0.7562, 0.6672], ["O", 0.5501, 0.3068, 0.8952], ["O", 0.2135, 0.3375, 0.2834], ["O", 0.1685, 0.0063, 0.3966], ["P", 0.429, 0.9056, 0.3308], ["O", 0.1267, 0.8841, 0.4908], ["O", 0.9262, 0.0341, 0.4034], ["Hf", 0.0414, 0.5503, 0.3776], ["O", 0.5064, 0.7655, 0.6132], ["O", 0.1069, 0.4603, 0.3263], ["H", 0.8563, 0.0878, 0.2339], ["H", 0.6635, 0.2609, 0.2433], ["H", 0.9328, 0.8696, 0.3108], ["H", 0.4911, 0.3084, 0.2976], ["H", 0.6012, 0.0629, 0.9068], ["H", 0.5864, 0.3836, 0.918], ["H", 0.9787, 0.3096, 0.8129], ["H", 0.1973, 0.0099, 0.8852]]}, "structure_after_r2scan": {"lattice_angstrom": [[11.424, 0.0, 0.0], [-5.712, 9.894, 0.0], [0.0, 0.0, 26.565]], "sites_fractional": [["W", 0.2532, 0.664, 0.0522], ["Se", 0.9194, 0.3304, 0.9891], ["Se", 0.9207, 0.3311, 0.1151], ["W", 0.4192, 0.9965, 0.0528], ["Se", 0.0865, 0.6634, 0.9891], ["Se", 0.0863, 0.6641, 0.1149], ["W", 0.2531, 0.1634, 0.0518], ["Se", 0.9195, 0.8301, 0.9888], ["Se", 0.9202, 0.8308, 0.1148], ["W", 0.42, 0.4975, 0.052], ["Se", 0.0865, 0.1638, 0.9887], ["Se", 0.0867, 0.1642, 0.1142], ["W", 0.5858, 0.8304, 0.0524], ["Se", 0.2535, 0.4979, 0.9891], ["Se", 0.253, 0.4967, 0.1149], ["W", 0.587, 0.331, 0.0526], ["Se", 0.2536, 0.9967, 0.9891], ["Se", 0.252, 0.9968, 0.1151], ["W", 0.7532, 0.6639, 0.0521], ["Se", 0.4208, 0.331, 0.9893], ["Se", 0.4194, 0.3303, 0.1148], ["W", 0.9201, 0.9971, 0.0517], ["Se", 0.5867, 0.6647, 0.9893], ["Se", 0.5863, 0.6634, 0.1151], ["W", 0.7538, 0.1643, 0.0525], ["Se", 0.4195, 0.8305, 0.9895], ["Se", 0.4192, 0.8302, 0.1156], ["W", 0.9197, 0.4971, 0.0521], ["Se", 0.5865, 0.1634, 0.9906], ["Se", 0.5866, 0.1639, 0.1157], ["W", 0.0863, 0.8304, 0.0518], ["Se", 0.753, 0.4972, 0.9893], ["Se", 0.7535, 0.4976, 0.1152], ["W", 0.0866, 0.3307, 0.0517], ["Se", 0.7528, 0.9971, 0.9895], ["Se", 0.7539, 0.9973, 0.115], ["O", 0.4805, 0.0373, 0.5647], ["O", 0.9756, 0.8433, 0.684], ["O", 0.6992, 0.9546, 0.7882], ["Hf", 0.145, 0.6037, 0.4953], ["P", 0.6204, 0.3346, 0.8357], ["Hf", 0.9591, 0.0918, 0.5644], ["O", 0.6657, 0.7206, 0.7834], ["Hf", 0.2965, 0.9601, 0.5188], ["O", 0.5319, 0.0394, 0.319], ["Hf", 0.0181, 0.4091, 0.7173], ["O", 0.519, 0.5073, 0.4267], ["Hf", 0.7088, 0.6207, 0.4551], ["O", 0.0806, 0.1037, 0.5061], ["O", 0.3382, 0.7106, 0.7043], ["Hf", 0.7924, 0.3325, 0.4551], ["O", 0.9014, 0.4578, 0.6612], ["Hf", 0.9275, 0.5461, 0.808], ["O", 0.031, 0.7088, 0.8451], ["O", 0.3069, 0.2819, 0.454], ["O", 0.9713, 0.5326, 0.4558], ["Hf", 0.3375, 0.5386, 0.6935], ["O", 0.7616, 0.4381, 0.8544], ["O", 0.7221, 0.4665, 0.5905], ["O", 0.4037, 0.5106, 0.6222], ["O", 0.1711, 0.512, 0.6462], ["O", 0.5289, 0.0664, 0.7327], ["O", 0.0109, 0.9365, 0.3011], ["O", 0.7506, 0.8729, 0.7093], ["P", 0.9009, 0.1567, 0.3889], ["O", 0.2076, 0.8186, 0.5794], ["P", 0.6708, 0.8831, 0.4923], ["O", 0.4475, 0.3027, 0.5894], ["Hf", 0.2929, 0.237, 0.5312], ["O", 0.8189, 0.6417, 0.5201], ["O", 0.5492, 0.302, 0.6752], ["O", 0.7126, 0.3038, 0.2753], ["O", 0.491, 0.5, 0.7113], ["O", 0.817, 0.9865, 0.5041], ["O", 0.4443, 0.7983, 0.3488], ["O", 0.2304, 0.1728, 0.2167], ["Hf", 0.4702, 0.6473, 0.5526], ["P", 0.7892, 0.6158, 0.5748], ["O", 0.5588, 0.4085, 0.8079], ["O", 0.4432, 0.3183, 0.2657], ["Hf", 0.5666, 0.0127, 0.8063], ["O", 0.2595, 0.0946, 0.2957], ["O", 0.3455, 0.9233, 0.3848], ["Hf", 0.661, 0.5553, 0.7537], ["O", 0.0414, 0.7184, 0.3539], ["Hf", 0.401, 0.7868, 0.4252], ["Hf", 0.1303, 0.9101, 0.628], ["O", 0.9844, 0.3981, 0.7997], ["O", 0.3951, 0.1496, 0.4902], ["Hf", 0.0176, 0.9556, 0.4494], ["Hf", 0.5888, 0.9719, 0.6054], ["P", 0.1483, 0.3714, 0.3346], ["O", 0.2922, 0.8632, 0.2968], ["O", 0.1164, 0.999, 0.8612], ["O", 0.5752, 0.8768, 0.5346], ["Hf", 0.1636, 0.9112, 0.3389], ["O", 0.7835, 0.1333, 0.3563], ["O", 0.9378, 0.0979, 0.2339], ["Hf", 0.9378, 0.6415, 0.6944], ["O", 0.8787, 0.6786, 0.7683], ["O", 0.6658, 0.181, 0.6338], ["O", 0.2095, 0.6159, 0.4179], ["Hf", 0.4425, 0.1375, 0.623], ["O", 0.8304, 0.4036, 0.3753], ["Hf", 0.5478, 0.4582, 0.6393], ["Hf", 0.818, 0.8309, 0.6465], ["O", 0.987, 0.9609, 0.6034], ["O", 0.5932, 0.0267, 0.878], ["O", 0.6529, 0.7373, 0.499], ["O", 0.7349, 0.6133, 0.6805], ["Hf", 0.6803, 0.2516, 0.7129], ["O", 0.0173, 0.4992, 0.5584], ["O", 0.6142, 0.8976, 0.4425], ["O", 0.4259, 0.9293, 0.6506], ["Hf", 0.3246, 0.4619, 0.4478], ["O", 0.9136, 0.7009, 0.6073], ["O", 0.1588, 0.4333, 0.4963], ["P", 0.3487, 0.1699, 0.2467], ["Hf", 0.145, 0.4174, 0.5768], ["O", 0.6778, 0.656, 0.5915], ["O", 0.772, 0.9698, 0.6097], ["O", 0.8451, 0.2388, 0.7193], ["O", 0.762, 0.4433, 0.7456], ["O", 0.6272, 0.2274, 0.8026], ["Hf", 0.6651, 0.234, 0.343], ["Hf", 0.2812, 0.729, 0.6266], ["O", 0.4156, 0.1072, 0.2203], ["O", 0.2555, 0.4198, 0.3749], ["O", 0.2816, 0.6267, 0.5599], ["O", 0.1596, 0.2505, 0.5819], ["O", 0.3032, 0.8085, 0.4835], ["O", 0.0322, 0.2197, 0.3491], ["O", 0.6815, 0.4315, 0.4589], ["O", 0.7622, 0.2757, 0.5258], ["Hf", 0.0428, 0.8667, 0.808], ["P", 0.7582, 0.8704, 0.7678], ["Hf", 0.0932, 0.1329, 0.2702], ["O", 0.1843, 0.3988, 0.7287], ["Hf", 0.3304, 0.8926, 0.7258], ["Hf", 0.8369, 0.3511, 0.5914], ["O", 0.3923, 0.8652, 0.7927], ["O", 0.2863, 0.0357, 0.6707], ["O", 0.4111, 0.6555, 0.4746], ["O", 0.0402, 0.5855, 0.743], ["Hf", 0.4946, 0.2923, 0.4304], ["O", 0.618, 0.1975, 0.4249], ["O", 0.9015, 0.9253, 0.7862], ["O", 0.8588, 0.7748, 0.426], ["O", 0.3896, 0.454, 0.5266], ["O", 0.2582, 0.0648, 0.5763], ["O", 0.5179, 0.284, 0.358], ["O", 0.9283, 0.2629, 0.4295], ["O", 0.9476, 0.2573, 0.5921], ["O", 0.1852, 0.9055, 0.7613], ["O", 0.1438, 0.7582, 0.6701], ["O", 0.5257, 0.2495, 0.8803], ["O", 0.1914, 0.3384, 0.2851], ["O", 0.1498, 0.0066, 0.3966], ["P", 0.4097, 0.9077, 0.3332], ["O", 0.1103, 0.8854, 0.4921], ["O", 0.908, 0.0367, 0.4076], ["Hf", 0.0219, 0.5533, 0.38], ["O", 0.4841, 0.7639, 0.6154], ["O", 0.0862, 0.4606, 0.3296], ["H", 0.8619, 0.0734, 0.2122], ["H", 0.6631, 0.2771, 0.2441], ["H", 0.9164, 0.8783, 0.3086], ["H", 0.4743, 0.3195, 0.3008], ["H", 0.5862, 0.0702, 0.9078], ["H", 0.498, 0.2915, 0.9061], ["H", 0.9534, 0.3142, 0.8173], ["H", 0.1529, 0.0115, 0.8945]]}, "definitions": "The barrier for holes is the channel's valence edge less the insulator's, and that for electrons is the insulator's conduction edge less the channel's. By our own rule, the glass's valence edge passes over one filled level for every 20 anions, which in oxides usually puts it 0.2 to 0.7 eV under the highest, and with nitrogen can put it further. Its conduction edge passes over up to as many empty levels that are spread over fewer than ten atoms.", "run_times": ["r²SCAN and HSE06 on the channel in our DFT code, 2 runs (3 to 12 atoms): 24 to 45 s each on 16 vCPUs (AMD EPYC, Intel Xeon).", "melt, quench and vibrations of the glass with PET-MAD, 6 runs (93 atoms): 1,009 to 1,897 s each on 4 vCPUs (AMD EPYC, Intel Xeon).", "r²SCAN relaxation of the glass in our DFT code, 6 runs (93 atoms): 113 to 845 s each on 16 vCPUs (AMD EPYC).", "levels of the glass in our DFT code, once with HSE06 and twice with dielectric-dependent PBE0, 6 runs (93 atoms): 370 to 1,429 s each on 16 vCPUs (AMD EPYC, Intel Xeon).", "melt and quench of the film with PET-MAD, 16 runs (136 atoms): 2,160 to 2,617 s each on 4 vCPUs (AMD EPYC).", "relaxation of the sheet on the film with PET-MAD and D3, 16 runs (172 atoms): 290 to 881 s each on 4 vCPUs (AMD EPYC, Intel Xeon).", "r²SCAN+rVV10 relaxation of the stack in our DFT code, 16 runs (172 atoms): 101 to 336 s each on 16 vCPUs (AMD EPYC, Intel Xeon)."]}